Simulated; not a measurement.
{"formula": "Ga8SbAs7", "space_group": "F-43m", "property": "point defect", "of": {"defect": "O on As's site", "site": ["As", "24g", 0.0001, 0.25, 0.25]}, "method": {"name": "HSE06 supercell at one k-point, with the atoms relaxed from where r²SCAN left them after a search in PBEsol, and corrected for its size, with r²SCAN's changes of energy in a larger supercell of 128 atoms", "program": "VASP 6.6.1, with our DFT code for the band gap and the permittivities, and pydefect 0.10.1 for the correction", "known_error": "Twenty donors' levels were 0.13 eV from measured ones on average, but the eight deeper than 0.1 eV were 0.3 off and the worst 1.2; those tests had no larger supercell and no relaxation in the hybrid."}, "notes": ["Only the nearest neighbours are listed, so longer bonds may be left out. An element's sites are numbered in the order in which the structure lists them.", "The remaining notes are on the crystal's structure and ground state.", "With spin–orbit coupling a gap in r²SCAN is usually too narrow, so it needn't be nearer the real one than the gap without."], "caution": "The crystal's structure or ground state is in some doubt; see the notes after the results.", "structure": {"cell": {"a": 11.455}, "sites": [["Ga", "16e", 0.1295, 0.1295, 0.1295], ["Ga", "16e", 0.6247, 0.6247, 0.6247], ["Sb", "4a", 0, 0, 0], ["As", "4b", 0.5, 0.5, 0.5], ["As", "24g", 0.0001, 0.25, 0.25]], "relaxed_in": "r²SCAN", "starting_structure": "an ordered model of a disordered alloy, made by putting other elements into a structure from the Materials Project or the Crystallography Open Database and relaxing it with the learned potential PET-OMat"}, "values": {"host_band_gap_eV": 0.92, "stable_charges": [1, -1], "transition_levels": [{"charges": "+1/-1", "above_valence_band_eV": 0.52, "below_conduction_band_eV": 0.4}]}, "ground_state": {"method": "r²SCAN", "program": "our DFT code", "energy_above_hull_meV_per_atom": 18, "magnetic_order": "none"}, "notes_on_the_results": {"notes": ["Charges from +1 to −1 were calculated, in a supercell of 64 atoms whose images lie 11.5 Å apart. There, at one mean-value k-point, away from Γ, VASP relaxed 17 defect structures with PBEsol, and then, with r²SCAN, the best at each charge that the defect held. A relaxation stops, often at its first step in the second functional, once it is predicted to gain under 4 meV more in the first or 8 meV in the second, and that gain is counted. One that runs out of steps may have up to 50 meV left. The size correction (after Kumagai and Oba) uses a static permittivity of 13.2, from our DFT code's perturbation theory with r²SCAN. That functional gives this crystal a direct gap of only 0.55 eV, so the permittivity is a rough one, from a coarse k-mesh that avoids the points of high symmetry. Each of two sites of As had its own search through the charges. The numbers here are for the site As2, on which the defect costs least in r²SCAN, to within 0.05 eV, at a charge of −1.", "VASP then relaxed the perfect cell and three of the defect's structures in HSE06, on the same lattice. The perfect cell's atoms moved by up to 0.01 Å, which gained 0.00 eV, and the defect's structures were given the same moves beforehand. The valence-band top is the perfect cell's highest level, moved by r²SCAN's step from its k-point to the true top. The gap of 0.92 eV is HSE06's by our DFT code on r²SCAN's structure, plus the 0.01 eV by which relaxing widened it at the cell's k-point. These values leave out spin–orbit coupling, which narrows the ground state's gap by 0.14 eV.", "With r²SCAN, VASP also relaxed the states that are stable or nearly so in a larger supercell, of 128 atoms whose images lie 16.2 Å apart, and corrected them likewise. That changed their energies by +0.01 eV at +1, −0.02 eV at 0 and −0.03 eV at −1. HSE06 wasn't run in that cell, and its energies at those charges are given the same changes.", "As the Fermi level rises through the gap, the defect's charge goes from +1 to −1. (+1/−1) lies 0.52 eV above the valence-band top and 0.40 eV below the conduction-band bottom. It takes more than one electron at once (negative U), and there the charge 0 lies 0.15 eV higher.", "Counting from the valence-band top, the study from r²SCAN's energies, in HSE06's gap of 0.91 eV on r²SCAN's structure, has (+1/−1) at 0.38 eV.", "At a charge of +1, it has 4 Ga at 2.13 to 2.29 Å, where As had 4 Ga at 2.45 to 2.48 Å. At a charge of −1, it has 3 Ga at 1.93 to 2.18 Å, where As had 4 Ga at 2.45 to 2.48 Å (of which 1 Ga is now 2.99 Å away), and lies 0.8 Å off the site, and one Ga atom has moved 0.9 Å towards the defect's site.", "The defect's own relaxation in HSE06 gained 0.01 eV at +1, 0.01 eV at 0 and 0.02 eV at −1.", "The following capture's numbers are only for information, and aren't settled, since one of its two states isn't counted as stable. At a charge of 0 the defect can capture an electron from the conduction-band bottom, which frees 0.56 eV. The atoms then move, by 9.2 amu^½ Å in mass-weighted distance, and give 0.68 eV to phonons, which is more than that, so it gives off no light. By the forces that set off that motion, the phonons' mean energy is 8 meV, and so the Huang–Rhys factor is 80. The two states' parabolas cross 0.01 eV up, which is the classical barrier to capture without light. Any error in HSE06's gap passes into these energies. This capture is at the level (0/−1), 0.36 eV above the valence-band top and 0.56 eV below the conduction-band bottom. That isn't among the levels above, since the state at a charge of 0 misses being stable by 0.15 eV where it comes nearest. In that state, with one unpaired electron and 36% of the atoms' spin on three Ga, it has 4 Ga at 2.11 to 2.24 Å, where As had 4 Ga at 2.45 to 2.48 Å.", "The levels on the other site are only for information, and are from r²SCAN's energies in the first supercell, counted from HSE06's valence-band top. On As1 it costs 0.32 eV more in mid-gap, and has (+1/0) at 0.49 eV; (0/−1) at 0.74 eV, though not all of that is settled.", "The remaining notes are on the crystal's structure and ground state.", "Without spin–orbit coupling, a narrow gap in r²SCAN of a compound of Sb, Te, Hg or Tl can be too wide as well as too narrow."]}, "run_times": {"this_property": ["Our DFT code, r²SCAN single point (16 atoms, 3×3×3 k-mesh): 9 s on 4 vCPUs (Intel Xeon Platinum 8488C).", "Our DFT code, HSE06 single point (16 atoms, 4×4×4 k-mesh): 40 s on 16 vCPUs (AMD EPYC).", "Our DFT code, r²SCAN single point with band energies (16 atoms, 4×4×4 k-mesh, bands at 4 k-points): 15 s on 4 vCPUs (Intel Xeon 6975P-C).", "Our DFT code, r²SCAN DFPT permittivity and Born charges with their ground state (16 atoms, 3×3×3 k-mesh): 7.4 min on 4 vCPUs (Intel Xeon Platinum 8175M).", "Our DFT code, r²SCAN DFPT Γ-point phonons with their ground state (16 atoms, 3×3×3 k-mesh): 15 min on 16 vCPUs (AMD EPYC).", "pydefect, finite-size charge corrections, 22 runs: 2 to 3 s each on 4 vCPUs (AMD EPYC), summing to 49 s.", "Its runs, timed or not, include those on the perfect crystal, and the semilocal search for the defect's structures."]}}